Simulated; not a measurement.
{"formula": "K4SnO4", "space_group": "P-1", "property": "point defect", "of": {"defect": "Sb on Sn's site"}, "method": {"name": "r²SCAN supercell at one k-point, searched from several starting structures in PBEsol, relaxed in VASP, given its energies by single points in our DFT code, corrected for its size, and set against HSE06's band edges", "program": "VASP 6.6.1 for the supercells' structures, with our DFT code for their energies, our DFT code for the band edges and the permittivity, and pydefect 0.10.1 for the correction", "known_error": "Twenty donors' levels were 0.15 eV from measured ones on average, but the seven deeper than 0.1 eV were 0.4 off and the worst 1.4; formation energies were 0.5 eV off for Schottky and Frenkel pairs, nearly all in halides, and a like calculation of neutral oxygen vacancies was 0.8 eV off. All those tests but the oxygen vacancies' had VASP's energies for the supercells, and not our DFT code's. The cells weren't relaxed again in our DFT code, which would usually change the energies only slightly."}, "notes": ["Charges from +1 to −1 were calculated, in a supercell of 54 atoms whose images lie 10.7 Å apart. There, at one mean-value k-point, away from Γ, VASP relaxed twelve defect structures with PBEsol, and then, with r²SCAN, the best at each charge that the defect held. A relaxation stops, often at its first step in the second functional, once it is predicted to gain under 4 meV more in the first or 8 meV in the second, and that gain is counted. One that runs out of steps may have up to 50 meV left. The size correction (after Kumagai and Oba) uses a static permittivity of 6.7 to 8.1 by axis.", "The remaining notes are on the crystal's structure and ground state.", "The gap in r²SCAN is typically 20 to 30% too narrow, by our tests."], "caution": "Some of these results are doubtful; see the notes after them.", "structure": {"cell": {"a": 6.502, "b": 6.516, "c": 9.736, "alpha": 71.77, "beta": 79.76, "gamma": 67.15}, "sites": [["K", "2i", 0.2224, 0.4604, 0.1157], ["K", "2i", 0.2417, 0.2622, 0.5258], ["K", "2i", 0.2573, 0.9129, 0.3314], ["K", "2i", 0.2746, 0.0112, 0.9409], ["Sn", "2i", 0.2785, 0.6549, 0.7467], ["O", "2i", 0.0327, 0.7964, 0.8787], ["O", "2i", 0.1324, 0.66, 0.585], ["O", "2i", 0.4641, 0.3419, 0.8544], ["O", "2i", 0.4679, 0.8468, 0.6921]], "relaxed_in": "r²SCAN", "starting_structure": "a measured one from the Crystallography Open Database"}, "values": {"host_band_gap_eV": 4.01, "stable_charges": null, "transition_levels": [{"charges": "+1/0", "above_valence_band_eV": null, "below_conduction_band_eV": null}], "formation_energy_with_fermi_level_at_valence_band_top_eV": {"+1": -2.58, "0": null}, "formation_energy_with_fermi_level_in_mid_gap_eV": -0.58, "growth_for_these_energies": {"favours_the_defect": "most", "chemical_potentials_from_elements_at_0_K_eV": {"Sb": -2.35, "Sn": -2.62}, "in_equilibrium_with": ["solid K₅SbO₅ (structure by analogy)", "solid K₃SbO₃ from the Materials Project"]}}, "ground_state": {"method": "r²SCAN", "program": "our DFT code", "energy_above_hull_meV_per_atom": 0, "magnetic_order": "none"}, "notes_on_the_results": {"notes": ["Aligned by the mean electrostatic potential, HSE06's valence-band top lies 0.77 eV below r²SCAN's, and its conduction-band bottom 0.29 eV above r²SCAN's, whose gap is 2.96 eV with the supercell's settings. These values leave out spin–orbit coupling, which hardly changes the ground state's gap. Unless it is said below, a deep level stays put while those edges move, so its depth changes by that edge's shift.", "The formation energies and levels are from single points in our DFT code with r²SCAN, at the same k-point, on the structures that VASP relaxed: the perfect cell's and the defect's at charges of +1, 0 and −1. The elements' energies are our DFT code's too, as the chemical potentials are. The structures, the spins, the orbitals that decide which states count and the trapped electron's binding are VASP's. So are r²SCAN's own gap and band edges above.", "The level (+1/0) isn't settled: at a charge of 0, the search for a trapped electron found only one that has at most a quarter of its orbital on any one atom, and whose depth this method can't give. Such a carrier can still be a small polaron that one atom shares with its neighbours. By r²SCAN or r²SCAN+rVV10, with the self-interaction taken out, most that we examined had over two thirds of their orbital on seven atoms. Whatever that state's energy, the charges +1 and −1 cross 3.51 eV above the valence-band top and 0.50 eV below the conduction-band bottom, so the donor level is at least that deep.", "At a charge of +1, it has 4 O at 1.89 Å, where Sn had 4 O at 1.98 Å. At a charge of −1, it has 4 O at 1.99 to 2.17 Å, where Sn had 4 O at 1.98 Å, and lies 0.3 Å off the site, and one O atom has moved 1.4 Å off its site.", "These further numbers aren't settled. A state at a charge of 0 isn't counted, since a carrier might trap itself more deeply. If it is counted, then by r²SCAN's own states, at +1, 0 and −1, (+1/0) lies 0.64 eV below the conduction-band bottom, and (0/−1) lies 0.36 eV below the conduction-band bottom. At a charge of 0 the search for a trapped electron found one that is bound by 1.60 eV, but only 24% of it lies on its leading atom. The distortion that traps the electron costs 1.57 eV, so that its light would peak at 0.84 eV.", "Whether a charge more negative than 0 is stable isn't known, since that turns on an energy that this method can't give.", "These numbers aren't settled, and are only for information. The charges that came out stable are +1 and −1. With the Fermi level at the valence-band top, the formation energy came out at 1.30 eV or less at a charge of 0 and 4.43 eV at −1. A bound isn't a run's energy, but that of the next charge with a weakly bound carrier added. Counted from the valence-band top, the runs put the level (+1/−1) at 3.51 eV.", "O₂ is taken as no richer than at 1000 K and 1 bar, and all else is at 0 K. With the Fermi level less than 2.58 eV above the valence-band top its energy is below zero, so it would form until it had pushed the Fermi level back.", "Only the nearest neighbours are listed, so longer bonds may be left out. HSE06 often makes so wide a gap too narrow, by a few tenths of an eV or, in the widest, by over 2 eV, so levels may lie further from one edge or both than is given, and one just inside the true gap may be missed. The edges' error also passes into the formation energies of charged states, and of those with a shallow or localised carrier."]}, "run_times": {"this_property": ["Our DFT code, r²SCAN single point, 5 runs: from 11 s (18 atoms, 32 k-points) to 1.8 min (54 atoms, 1 k-point, spin-polarised) on 4 vCPUs, summing to 3.6 min.", "Our DFT code, HSE06 single point with band energies (18 atoms, 32 k-points, bands at 1 k-point): 6.8 min on 16 vCPUs (AMD EPYC).", "Our DFT code, r²SCAN single point with band energies (18 atoms, 60 k-points, bands at 4 k-points): 9 s on 16 vCPUs (AMD EPYC).", "Our DFT code, r²SCAN DFPT Γ-point phonons, permittivity and Born charges with their ground state (18 atoms, 32 k-points, further k-points of its own for the field's response): 52 s on 16 vCPUs (AMD EPYC).", "pydefect, finite-size charge corrections, 16 runs: 2 to 3 s each on 4 vCPUs (Intel Xeon), summing to 34 s.", "Its runs, timed or not, include those on the perfect crystal, and any on an element, but not those behind its hull of competing phases."]}}